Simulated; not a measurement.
{"formula": "Na6Mg2(CO3)4(SO4)", "space_group": "Fd-3", "property": "Bader charges", "method": {"name": "r²SCAN, with Bader's analysis of the density", "program": "our DFT code", "known_error": "In our tests on over 100 crystals, our DFT code's and VASP's mean charges of an element differed by 0.01 e in the median, and by about 0.3 e at most, in perchlorates, where our DFT code's match a calculation with all the electrons."}, "notes": ["Sites are numbered by element in the order of the structure's list, and are given only where an element's atoms differ by 0.05 e or more.", "A Bader charge is not an oxidation state: in a salt it's usually smaller, and in an alloy it also counts how the atoms share the space.", "Our own script averages the atoms' charges, and gives any maximum of the density on a bond between two like atoms of a non-metal or metalloid to those atoms.", "The remaining notes are on the crystal's structure and ground state.", "The gap in r²SCAN is typically 20 to 30% too narrow, by our tests."], "caution": "The crystal's structure or ground state is in some doubt; see the notes after the results.", "structure": {"origin_choice": 2, "cell": {"a": 13.843}, "sites": [["Na", "48f", 0.4074, 0.125, 0.125], ["Mg", "16c", 0, 0, 0], ["C", "32e", 0.218, 0.218, 0.218], ["S", "8b", 0.625, 0.625, 0.625], ["O", "32e", 0.437, 0.437, 0.437], ["O", "96g", 0.0172, 0.1031, 0.2759]], "relaxed_in": "r²SCAN", "starting_structure": "a measured one from the Crystallography Open Database"}, "values": {"mean_charges_e": {"Na": 0.9, "Mg": 1.78, "C": 2.38, "S": 4.03, "O": -1.4}, "charges_of_unlike_sites_e": {"O1": -1.46, "O2": -1.39}, "mean_basin_volumes_Å3": {"Na": 8.7, "Mg": 4.7, "C": 3.3, "S": 3.6, "O": 15.8}}, "ground_state": {"method": "r²SCAN", "program": "our DFT code", "energy_above_hull_meV_per_atom": 0, "magnetic_order": "none"}, "notes_on_the_results": {"notes": ["The remaining notes are on the crystal's structure and ground state.", "Learned potentials relaxed some other structures of this formula and put them higher, and DFT didn't calculate them, so one may still be lower."]}, "run_times": {"this_property": ["Our DFT code, r²SCAN single point with Bader charges (58 atoms, 4×4×4 k-mesh): 26 s on 16 vCPUs (AMD EPYC)."]}}